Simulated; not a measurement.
{"property": "energy of a planar fault", "host": "ZnO", "host_structure": "wurtzite", "fault": "inversion domain boundary of the type IDB* on (1 0 -1 0)", "condition": "+3% of normal strain", "series": ["The inversion domain boundary of the type IDB* on (1 0 -1 0) in wurtzite ZnO, by normal strain"], "definition": "The energy is the excess over the perfect crystal, for each unit of the fault's area. The two elements change places across the boundary, and one side is shifted by c/2, so that as built no like atoms bond. The strain lies along the normal, with the plane's lattice held, and the crystal free to shear. Every functional's energy is at r²SCAN's constant normal stress, and counts the work done against that, which is most of the strain's effect, so their agreement on it says little.", "method": "r²SCAN, with plane waves and PAW, in a periodic cell of 88 atoms with no vacuum, and two boundaries in its 64 Å. Its structure was searched for in the unstrained neutral crystal. The learned potential PET-MAD relaxed 4 shaken starts, and 4 in cells doubled in the plane. r²SCAN relaxed the ideal structure, the potential's lowest and a shake of the best, with the atoms and the cell's third vector free. No atom was added or removed. The best was then shaken and relaxed again with the normal strain, so a quite different form that this favours would be missed. The plane waves faded out smoothly about a cutoff of 540 eV, with Gaussian smearing of 0.01 eV, and energies are taken to zero width. It was relaxed on 8×5×1 k-points, and its energy is on 14×9×1. The DFT code's search for lower electronic states ran on each final structure, and included magnetic ones. HSE06, PBEsol and LDA repeated it as single points on r²SCAN's structures, at 510, 510 and 510 eV. The structures were scaled by 0.999 for PBEsol and 0.986 for LDA, which brings the pure host to that functional's own volume. HSE06 took the coarser mesh, and its energies add r²SCAN's change from that to the finer one. TASK gave band edges alone. There is no spin–orbit coupling, and no vibration or temperature. Neighbours are listed out to 2.40 Å, or to 1.22 times the nearest one's distance if that is more.", "known_errors": "Boundaries of this sort haven't been checked against measurements. Cells half as long again moved 14 faults' energies by 1.2 mJ/m² (0.5%) on average, and at most by 9 (2.5%). A search with about three times the starts changed none of 19 boundaries drawn at random. The effect of strain or of carriers hasn't been checked against measurements.", "fault_energy_mJ_per_m2": {"r2SCAN": 130, "HSE06": 115, "PBEsol": 124, "LDA": 150}, "agreement": "The methods agree on the sign. They span 35, or 27% of their mean size.", "band_edges": {"about": "These are one-electron levels of the repeated cell, with no exciton. Each shift is from the perfect crystal's edge, aligned by the atoms' potentials midway between faults, and a narrowing over the gap means that the bands overlap. r²SCAN looked for the edges at the crystal's valleys and along lines of the plane's zone, and the other functionals took its best k-points, which are in the cell's first two reciprocal vectors. A share is a level's within 4 Å of a fault's middle, where 27% of the atoms lie. A level that the fault binds weakly or repels depends on the faults' spacing. A shift away from the gap comes from the repetition, and a lone fault has none. Against 12 measured falls of an exciton's energy at stacking faults, HSE06's narrowing had a median error of 23% (0.03 eV). It was within 15% for six of seven faults in 4H-SiC and 78% too large for the (4,1) fault, and 31 to 52% too small in GaN, ZnO and GaAs. Other boundaries' levels weren't checked. Cells half as long again moved five narrowings by 0.02 eV (14%) on average, and more than doubled 3C-SiC's, which is polar.", "HSE06": {"perfect_gap_eV": 2.454, "narrowing_eV": 0.006, "last_filled_level": {"shift_eV": 0.016, "share_near_a_fault": 0.47, "k_in_the_plane": [0.0, 0.0]}, "first_empty_level": {"shift_eV": 0.01, "share_near_a_fault": 0.26, "k_in_the_plane": [0.0, 0.0]}}, "r2SCAN": {"perfect_gap_eV": 1.193, "narrowing_eV": 0.01, "last_filled_level": {"shift_eV": 0.02, "share_near_a_fault": 0.52, "k_in_the_plane": [0.0, 0.0]}, "first_empty_level": {"shift_eV": 0.01, "share_near_a_fault": 0.26, "k_in_the_plane": [0.0, 0.0]}}, "TASK": {"perfect_gap_eV": 2.187, "narrowing_eV": 0.01, "last_filled_level": {"shift_eV": 0.023, "share_near_a_fault": 0.54, "k_in_the_plane": [0.0, 0.0]}, "first_empty_level": {"shift_eV": 0.013, "share_near_a_fault": 0.25, "k_in_the_plane": [0.0, 0.0]}}, "agreement_on_the_narrowing": "Every method is within 0.01 of zero."}, "at_the_fault_r2SCAN": {"energy_for_each_cell_of_the_plane_meV": 136.6, "area_of_that_cell_ang2": 16.86, "on_the_coarser_mesh_mJ_per_m2": 130, "expansion_along_the_normal_ang": 0.06, "nearest_inequivalent_atoms": [{"element": "O", "height_ang": -4.86, "neighbours_ang": "3 Zn at 1.990, 1 Zn at 1.998", "bader_charge_e": -1.29}, {"element": "Zn", "height_ang": -4.85, "neighbours_ang": "3 O at 1.991, 1 O at 1.998", "bader_charge_e": 1.29}, {"element": "Zn", "height_ang": -3.88, "neighbours_ang": "2 O at 1.989, 2 O at 1.997", "bader_charge_e": 1.29}, {"element": "O", "height_ang": -3.86, "neighbours_ang": "2 Zn at 1.990, 1 Zn at 1.995, 1 Zn at 2.000", "bader_charge_e": -1.29}, {"element": "O", "height_ang": -1.98, "neighbours_ang": "2 Zn at 1.974, 2 Zn at 1.999", "bader_charge_e": -1.29}, {"element": "Zn", "height_ang": -1.95, "neighbours_ang": "2 O at 1.974, 2 O at 2.000", "bader_charge_e": 1.29}, {"element": "Zn", "height_ang": -1.01, "neighbours_ang": "2 O at 1.974, 1 O at 1.994, 1 O at 2.040", "bader_charge_e": 1.29}, {"element": "O", "height_ang": -0.99, "neighbours_ang": "2 Zn at 1.974, 1 Zn at 1.994, 1 Zn at 2.040", "bader_charge_e": -1.29}]}, "perfect_crystal_r2SCAN": {"space_group": "P6_3mc (186)", "unstrained_cell_to_which_the_indices_refer": {"a_ang": 3.236, "b_ang": 3.236, "c_ang": 5.212, "alpha": 90.0, "beta": 90.0, "gamma": 120.0}, "bulk_modulus_at_fixed_shape_and_sites_GPa": 150, "unstrained_gap_eV": 1.26, "stress_xx_yy_zz_GPa_tension_positive": [3.5, 3.1, 6.2], "atoms": [{"element": "O", "neighbours_ang": "3 Zn at 1.992, 1 Zn at 1.998", "bader_charge_e": -1.29}, {"element": "Zn", "neighbours_ang": "3 O at 1.992, 1 O at 1.998", "bader_charge_e": 1.29}]}, "structure_r2SCAN": {"space_group": "Pnnm (58)", "cell_ang": [[3.236, 0.0, 0.0], [0.0, 5.212, 0.0], [0.0, 0.0, 63.616]], "atoms_ang": ["Zn 0.000 -0.013 0.893", "O 0.000 3.201 0.885", "Zn 1.618 2.592 1.873", "O 1.618 0.595 1.881", "Zn 1.618 -0.013 3.779", "O 1.618 3.201 3.771", "Zn 0.000 2.592 4.759", "O 0.000 0.595 4.768", "Zn 0.000 -0.013 6.666", "O 0.000 3.201 6.657", "Zn 1.618 2.592 7.644", "O 1.618 0.595 7.654", "Zn 1.618 -0.012 9.554", "O 1.618 3.201 9.543", "Zn 0.000 2.589 10.525", "O 0.000 0.595 10.540", "Zn 0.000 -0.006 12.448", "O 0.000 3.205 12.426", "Zn 1.618 2.619 13.393", "O 1.618 0.579 13.415", "O 1.618 2.664 15.387", "Zn 1.618 0.625 15.409", "O 0.000 0.039 16.376", "Zn 0.000 3.250 16.354", "O 0.000 2.649 18.262", "Zn 0.000 0.655 18.277", "O 1.618 0.043 19.259", "Zn 1.618 3.256 19.248", "O 1.618 2.649 21.148", "Zn 1.618 0.652 21.157", "O 0.000 0.043 22.145", "Zn 0.000 3.257 22.136", "O 0.000 2.649 24.034", "Zn 0.000 0.651 24.042", "O 1.618 0.043 25.031", "Zn 1.618 3.257 25.023", "O 1.618 2.649 26.920", "Zn 1.618 0.651 26.928", "O 0.000 0.043 27.917", "Zn 0.000 3.257 27.909", "O 0.000 2.649 29.806", "Zn 0.000 0.651 29.814", "O 1.618 0.043 30.803", "Zn 1.618 3.257 30.795", "O 1.618 2.649 32.693", "Zn 1.618 0.651 32.701", "O 0.000 0.043 33.689", "Zn 0.000 3.257 33.681", "O 0.000 2.649 35.579", "Zn 0.000 0.651 35.587", "O 1.618 0.043 36.576", "Zn 1.618 3.257 36.567", "O 1.618 2.649 38.465", "Zn 1.618 0.651 38.474", "O 0.000 0.043 39.462", "Zn 0.000 3.257 39.452", "O 0.000 2.649 41.351", "Zn 0.000 0.650 41.361", "O 1.618 0.043 42.348", "Zn 1.618 3.260 42.333", "O 1.618 2.644 44.234", "Zn 1.618 0.644 44.255", "O 0.000 0.059 45.223", "Zn 0.000 3.230 45.201", "Zn 0.000 0.013 47.217", "O 0.000 3.185 47.195", "Zn 1.618 2.599 48.162", "O 1.618 0.599 48.184", "Zn 1.618 -0.017 50.085", "O 1.618 3.200 50.070", "Zn 0.000 2.593 51.056", "O 0.000 0.595 51.067", "Zn 0.000 -0.014 52.965", "O 0.000 3.201 52.956", "Zn 1.618 2.593 53.944", "O 1.618 0.595 53.953", "Zn 1.618 -0.013 55.850", "O 1.618 3.201 55.842", "Zn 0.000 2.593 56.831", "O 0.000 0.595 56.839", "Zn 0.000 -0.013 58.736", "O 0.000 3.201 58.728", "Zn 1.618 2.592 59.717", "O 1.618 0.595 59.725", "Zn 1.618 -0.013 61.622", "O 1.618 3.201 61.614", "Zn 0.000 2.592 62.603", "O 0.000 0.595 62.611"]}, "run_times": ["r²SCAN relaxation of the perfect crystal, in the DFT code (4 atoms): 13 s on 8 vCPUs (AMD EPYC).", "a search of a boundary's structures on the learned potential PET-MAD (88 atoms): 73 s on 16 vCPUs (AMD EPYC).", "r²SCAN relaxation of a fault, with single points of it and of the perfect crystal, in the DFT code (88 atoms): 1,160 s on 16 vCPUs (AMD EPYC).", "r²SCAN relaxation of a fault under its strain or carriers, with single points of it and of the perfect crystal, in the DFT code, in which at least one calculation stopped for want of memory (88 atoms): 1,745 s on 16 vCPUs (Intel Xeon).", "HSE06 single points on r²SCAN's structures, in the DFT code (88 atoms): 1,235 s on 32 vCPUs (Intel Xeon).", "PBEsol search for the perfect crystal's volume, in the DFT code (4 atoms): 4 s on 8 vCPUs (AMD EPYC).", "PBEsol single points on r²SCAN's structures, in the DFT code (88 atoms): 117 s on 32 vCPUs (Intel Xeon).", "PBEsol single points on r²SCAN's structures, in the DFT code (88 atoms): 564 s on 16 vCPUs (Intel Xeon).", "LDA search for the perfect crystal's volume, in the DFT code (4 atoms): 6 s on 8 vCPUs (AMD EPYC).", "LDA single points on r²SCAN's structures, in the DFT code, 2 runs (88 atoms): 248 to 403 s each on 16 vCPUs (Intel Xeon).", "TASK single points on r²SCAN's structures, in the DFT code, 2 runs (88 atoms): 319 to 389 s each on 16 vCPUs (AMD EPYC, Intel Xeon)."]}